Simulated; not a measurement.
{"formula": "Ge8Se7S", "space_group": "P-1", "property": "point defect", "of": {"defect": "As on Ge's site", "site": ["Ge", "2i", 0.3495, 0.4641, 0.1214]}, "method": {"name": "r²SCAN+rVV10 supercell at one k-point, searched from several starting structures in PBEsol, corrected for its size, and set against HSE06's band edges, with the energies of the states that are stable or nearly so from a larger supercell of 192 atoms", "program": "VASP 6.6.1, with our DFT code for the band edges and the permittivity, and pydefect 0.10.1 for the correction", "known_error": "Twenty donors' levels were 0.15 eV from measured ones on average, but the seven deeper than 0.1 eV were 0.4 off and the worst 1.4; formation energies were 0.5 eV off for Schottky and Frenkel pairs, nearly all in halides, and a like calculation of neutral oxygen vacancies was 0.8 eV off; those tests had no larger supercell."}, "notes": ["Only the nearest neighbours are listed, so longer bonds may be left out. An element's sites are numbered in the order in which the structure lists them."], "caution": "The crystal's structure or ground state is in some doubt; see the notes after the results.", "values": {"host_band_gap_eV": 1.41, "stable_charges": [1, -1], "transition_levels": [{"charges": "+1/-1", "above_valence_band_eV": 0.88, "below_conduction_band_eV": 0.53}], "formation_energy_with_fermi_level_at_valence_band_top_eV": {"+1": 0.3, "0": 1.36, "-1": 2.05}, "formation_energy_with_fermi_level_in_mid_gap_eV": 1.01, "growth_for_these_energies": {"favours_the_defect": "most", "chemical_potentials_from_elements_at_0_K_eV": {"As": -0.16, "Ge": 0.0}, "in_equilibrium_with": ["the phases into which the crystal would decompose, in its place", "elemental Ge", "solid GeS₂ from the Materials Project", "solid GeAsS (structure by analogy)"]}, "capture_of_a_carrier": {"charge_before": 0, "captures": "electron", "zero_phonon_line_eV": 0.71, "relaxation_energy_eV": 0.5, "mean_phonon_energy_meV": 6, "huang_rhys_factor": 79.2, "classical_barrier_to_nonradiative_capture_eV": 0.02, "emission_peak_if_radiative_eV": null, "emission_width_at_300_K_eV": null}}, "structure": {"cell": {"a": 8.805, "b": 8.805, "c": 11.539, "alpha": 73.81, "beta": 73.65, "gamma": 62.17}, "sites": [["Ge", "2i", 0.088, 0.2162, 0.1227], ["Ge", "2i", 0.0898, 0.4721, 0.6256], ["Ge", "2i", 0.1533, 0.0244, 0.8768], ["Ge", "2i", 0.1587, 0.7781, 0.3762], ["Ge", "2i", 0.3332, 0.7267, 0.6297], ["Ge", "2i", 0.3495, 0.4641, 0.1214], ["Ge", "2i", 0.4004, 0.2845, 0.8785], ["Ge", "2i", 0.409, 0.0274, 0.3754], ["Se", "2i", 0.0305, 0.5211, 0.1459], ["Se", "2i", 0.1023, 0.0964, 0.3512], ["Se", "2i", 0.1471, 0.1537, 0.6481], ["Se", "2i", 0.2808, 0.7701, 0.1469], ["Se", "2i", 0.358, 0.3437, 0.3496], ["Se", "2i", 0.3936, 0.4076, 0.6505], ["Se", "2i", 0.4698, 0.9778, 0.8529], ["S", "2i", 0.2156, 0.7361, 0.8467]], "relaxed_in": "r²SCAN+rVV10", "starting_structure": "an ordered model of a disordered alloy, made by putting other elements into a structure from the Materials Project or the Crystallography Open Database and relaxing it with the learned potential PET-OMat"}, "ground_state": {"method": "r²SCAN+rVV10", "program": "our DFT code", "energy_above_hull_meV_per_atom": 30, "magnetic_order": "none"}, "notes_on_the_results": {"notes": ["Charges from +1 to −1 were calculated, in a supercell of 96 atoms whose images lie 12.4 Å apart. There, at one mean-value k-point, away from Γ, VASP relaxed 36 defect structures with PBEsol, and then, with r²SCAN+rVV10, the best at each charge that the defect held. A relaxation stops, often at its first step in the second functional, once it is predicted to gain under 4 meV more in the first or 8 meV in the second, and that gain is counted. One that runs out of steps may have up to 50 meV left. The size correction (after Kumagai and Oba) uses a static permittivity of 17 to 22 by axis. Each of three sites of Ge had its own search through the charges. The numbers here are for the site Ge6, on which the defect costs least in r²SCAN+rVV10, to within 0.05 eV, at a charge of −1. Of the eight sites that Ge has, only three were calculated.", "Aligned by the mean electrostatic potential, HSE06's valence-band top lies 0.14 eV below r²SCAN+rVV10's, and its conduction-band bottom 0.20 eV above r²SCAN+rVV10's, whose gap is 1.07 eV with the supercell's settings. Unless it is said below, a deep level stays put while those edges move, so its depth changes by that edge's shift.", "With r²SCAN+rVV10, VASP also relaxed the states that are stable or nearly so in a larger supercell, of 192 atoms whose images lie 16.4 Å apart, and corrected them likewise. That changed their energies by +0.01 eV at +1, +0.01 eV at 0 and −0.02 eV at −1. The results include those changes, while the structures, the relaxation that follows a capture and any other state's energy are the first cell's. Counting from the valence-band top, the first cell alone gave (+1/−1) at 0.89 eV.", "The level (+1/−1) takes more than one electron at once (negative U), and there the charge 0 lies 0.18 eV higher.", "At a charge of +1, it has 3 Se at 2.45 Å, where Ge had 3 Se at 2.56 Å. At a charge of −1, it has 2 Se at 2.45 to 2.49 Å and 1 Ge at 2.58 Å, where Ge had 3 Se at 2.56 Å (of which 1 Se is now 3.53 Å away), and lies 0.8 Å off the site.", "These energies put the crystal 30 meV per atom above its competing phases of other formulas, which is within the functional's error, so it is taken as level with them, which narrows the chemical potentials' range or fixes them.", "At a charge of 0 the defect can capture an electron from the conduction-band bottom, which frees 0.71 eV. The atoms then move, by 12.3 amu^½ Å in mass-weighted distance, and give 0.50 eV to phonons, so the emission peaks at 0.22 eV. Of that relaxation, 0.03 eV is the correction for the cell's size, mostly for the ions' polarisation beyond it. The motion and its forces are only those within the cell. By the forces that set off that motion, the phonons' mean energy is 6 meV, and so the Huang–Rhys factor is 79. That makes the band 0.13 eV wide at half its height in the cold, and 0.38 eV at 300 K. The two states' parabolas cross 0.02 eV up, which is the classical barrier to capture without light. Any error in HSE06's gap passes into these energies. This capture is at the level (0/−1), 0.70 eV above the valence-band top and 0.71 eV below the conduction-band bottom. That isn't among the levels above, since the state at a charge of 0 misses being stable by 0.18 eV where it comes nearest. In that state, with one unpaired electron and 54% of the atoms' spin on one As and one Se, it has 3 Se at 2.44 to 2.85 Å, where Ge had 3 Se at 2.56 Å. Stiff modes rule the phonons' mean energy, so the Huang–Rhys factor is a lower bound. By these energies so much of what the capture frees goes to phonons that it would hardly give light, so its peak and width are only for information. In our tests in GaN, this method's emission peaks were 0.15 to 0.9 eV too low.", "The levels on the other sites are only for information, and are from r²SCAN+rVV10's energies in the first supercell, counted from HSE06's valence-band top. On Ge2 it costs 0.01 eV less in mid-gap, and has (+1/−1) at 0.95 eV. On Ge5 it costs 0.03 eV more in mid-gap, and has (+1/−1) at 1.05 eV, though not all of that is settled.", "The remaining notes are on the crystal's structure and ground state.", "At its size, the gap in r²SCAN+rVV10 is typically 20 to 40% too narrow, by our tests, and can be under half the real one."]}, "run_times": {"this_property": ["Our DFT code, r²SCAN single point, 2 runs (32 atoms): 56 s (18 k-points) and 95 s (60 k-points) on 4 vCPUs (Intel Xeon).", "Our DFT code, r²SCAN single point with band energies (32 atoms, 18 k-points, bands at 68 k-points): 4 s on one H100 GPU.", "Our DFT code, r²SCAN single point with band energies, 2 runs (32 atoms): 54 s (32 k-points, bands at 4 k-points) and 77 s (18 k-points, bands at 52 k-points) on 4 vCPUs (Intel Xeon 6975P-C).", "Our DFT code, HSE06 single point with band energies (32 atoms, 12 k-points, bands at 9 k-points): 14 min on 32 vCPUs (Intel Xeon).", "Our DFT code, r²SCAN DFPT Γ-point phonons, permittivity and Born charges with their ground state (32 atoms, 48 k-points, 100-point k-mesh for the density and further k-points of its own for the field's response): 9.6 min on 32 vCPUs (AMD EPYC).", "pydefect, finite-size charge corrections, 47 runs: 1 to 7 s each on 4 vCPUs, summing to 1.8 min.", "Its runs, timed or not, include those on the perfect crystal, and any on an element, but not those behind its hull of competing phases."]}}